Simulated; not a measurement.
{"material": "amorphous Si₅₄B₃₄C₁₂ at 2.315 g/cm³", "nominal_atomic_percent": {"B": 34.0, "C": 12.0, "Si": 54.0}, "how_its_cells_were_made": "Learned potentials (NEPs) cooled 6 melts of about 100 atoms (starting temperature 2700 to 3700 K) at 5.8 to 30 K/ps, at the stated density. Of several coolings of each, the amorphous one of lowest energy was annealed by the learned potential PET-MAD. The amorphous ones were 4 from NEP89 and 2 from the NEP fitted to PBEsol. VASP, in r²SCAN+rVV10 without spin, then relaxed each glass's atoms at 0 K. Springs hindered gas molecules from forming while it was hot. The density is an input. So fast a quench leaves far more dangling bonds than a real film has, and the composition may really crystallise or unmix.", "cell": "Number 1 of 6. One cell's values scatter about the glass's.", "atoms_in_the_cell": {"B": 34, "C": 12, "Si": 54}, "structure": {"method": "A learned potential's quench, last relaxed in r²SCAN+rVV10 by our DFT code.", "cubic_cell_side_angstrom": 11.331, "positions_angstrom": {"B": [[0.2, 0.58, 1.8], [10.67, 8.88, 2.29], [4.9, 10.4, 1.92], [10.59, 3.11, 8.6], [8.03, 4.37, 8.23], [2.33, 1.98, 10.71], [7.19, 7.43, 7.33], [3.37, 5.6, 10.96], [10.79, 3.87, 7.05], [10.56, 9.18, 0.62], [2.58, 4.57, 1.82], [6.57, 8.76, 4.43], [6.63, 7.65, 5.73], [5.07, 0.74, 2.02], [2.69, 2.23, 7.9], [10.28, 10.56, 1.63], [5.78, 6.36, 6.59], [7.78, 7.47, 4.25], [10.56, 4.25, 0.94], [11.32, 9.52, 7.69], [9.74, 0.51, 4.9], [5.6, 5.27, 5.14], [9.82, 4.73, 8.37], [9.22, 1.9, 8.71], [7.61, 2.75, 8.82], [1.47, 0.73, 0.33], [8.12, 9.07, 3.71], [10.68, 11.0, 11.27], [2.14, 7.15, 1.39], [1.2, 0.28, 9.14], [10.0, 2.24, 7.09], [4.16, 5.12, 4.11], [9.01, 3.5, 9.46], [4.84, 3.7, 1.77]], "C": [[4.5, 6.59, 0.04], [0.83, 11.07, 10.57], [2.15, 5.62, 0.62], [2.41, 8.64, 0.7], [10.45, 1.18, 6.06], [2.09, 2.19, 6.41], [1.83, 0.33, 1.86], [2.04, 1.61, 9.19], [3.95, 4.85, 2.59], [1.77, 3.28, 2.24], [1.02, 10.81, 7.73], [4.51, 2.13, 1.86]], "Si": [[4.08, 10.87, 5.68], [3.49, 1.8, 5.11], [0.48, 3.56, 3.65], [1.17, 3.84, 5.92], [2.79, 10.17, 7.49], [7.2, 9.43, 7.93], [6.4, 10.26, 5.86], [0.53, 5.15, 11.13], [5.91, 1.97, 9.65], [7.68, 2.56, 6.81], [10.79, 8.5, 6.02], [3.89, 6.34, 7.39], [1.33, 7.56, 4.9], [10.02, 9.87, 4.15], [10.51, 5.32, 2.65], [6.77, 11.01, 9.83], [9.16, 0.24, 9.9], [1.01, 9.22, 10.92], [0.82, 0.88, 6.56], [2.72, 10.04, 2.03], [6.71, 4.63, 1.26], [2.64, 5.69, 5.49], [8.49, 2.48, 2.21], [4.21, 2.7, 11.29], [7.51, 7.95, 0.35], [6.8, 5.88, 8.47], [8.32, 10.44, 2.27], [2.8, 1.79, 2.71], [3.26, 4.74, 9.08], [4.53, 2.99, 8.08], [9.05, 4.61, 6.28], [0.81, 8.05, 8.86], [6.22, 6.19, 10.84], [2.91, 9.26, 4.29], [0.52, 2.66, 0.98], [3.95, 8.34, 10.89], [0.59, 7.31, 2.7], [10.67, 6.32, 9.44], [3.15, 8.18, 8.63], [9.49, 8.18, 10.45], [5.82, 9.7, 0.23], [7.7, 0.75, 5.15], [1.15, 3.34, 9.41], [4.94, 8.71, 3.18], [10.48, 1.63, 3.24], [5.34, 3.37, 5.89], [8.72, 4.27, 3.84], [8.81, 7.02, 6.04], [6.94, 0.88, 2.92], [9.48, 9.68, 8.6], [6.93, 5.71, 3.54], [8.86, 7.69, 2.34], [8.8, 3.74, 0.21], [4.1, 6.71, 1.96]]}}, "density": {"method": "It's an input.", "g_per_cm3": 2.31}, "pressure": {"method": "The static pressure at that density, in r²SCAN+rVV10 by our DFT code.", "known_error": "It was within 1.5 GPa of VASP's in 19 films. It depends on the quench, and isn't a prediction of a deposited film's stress.", "gpa": -5.1}, "thermal_conductivity": {"method": "Calculated by the harmonic theory of Allen and Feldman, in r²SCAN+rVV10 without spin, by our plane-wave PAW DFT code. That relaxed the cell's atoms again at its volume, to 0.003 eV/Å, and found its force constants by perturbation theory, at 500 eV and the k-point (¼, ¼, ¼). They were interpolated to 4×4×4 wavevectors. The long-ranged forces of the Born charges are left out in this cell, where the filled and empty levels at that k-point, which may be a defect's, lie within 0.5 eV, and the levels there are smeared by 0.05 eV. A mode's diffusivity sums its couplings to the others by the heat flux, and we gave that sum's delta function a Gaussian's standard deviation of 1.3 meV, which is four spacings of the lower half of the modes. The modes have Bose–Einstein statistics, and the structure is frozen at every temperature. Anharmonicity, the long free paths of sound waves, any electrons' heat and a film's interfaces are left out.", "known_error": "It failed its check, and can read far too low. For 17 films of silicon nitride, silicon and carbon at room temperature, it gave a median 0.7 of the measured value, and 0.4 to 1.0 for eight in ten. It told them apart no better than one constant does. Hydrogenated silicon came out at a third of the measured value, and a bulk diamond-like carbon at under a tenth. Three carbon films read 0.8 to 1.5 at room temperature, and 0.4 to 0.9 at 100 K.", "cautions": ["Some of these results are doubtful; see the notes after them."], "at_300_k_w_per_m_k": 0.796, "along_x_y_and_z_at_300_k_w_per_m_k": [0.782, 0.789, 0.817], "by_temperature_w_per_m_k": {"100 K": 0.423, "150 K": 0.59, "200 K": 0.692, "250 K": 0.755, "300 K": 0.796, "400 K": 0.842, "500 K": 0.866, "600 K": 0.88}, "notes_on_the_results": {"cautions": ["In this cell, halving or doubling the Gaussian changes the value at 100 K by 16%."]}}, "run_times": ["r²SCAN+rVV10 relaxation, perturbation theory and Allen–Feldman sums in our DFT code (100 atoms): 502 s on 16 vCPUs (AMD EPYC)."]}